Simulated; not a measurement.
{"formula": "Ba4CoNbO8", "space_group": "Cmmm", "property": "band gap and magnetic moments under pressure", "method": {"name": "r²SCAN+U (U = 2.3 eV on Co), from cells of slightly less and more volume with the shape and atoms relaxed, at 0 K", "program": "dft", "known_error": "In our tests of r²SCAN on nine mostly stiff crystals without moments, the gap's dE/d ln V was on average 1.0 eV from the measured one and its dE/dP 7 meV per GPa, though a soft crystal's error per GPa can be many times that, and those tests say nothing of a magnet's slopes."}, "notes": ["The remaining notes are on the crystal's structure and ground state.", "In our tests on oxides, the gap in r²SCAN with a U missed measured ones by 0.5 eV on average, and was about as often too wide as too narrow.", "r²SCAN+U can choose the wrong magnetic order, or give one to a crystal that really has none."], "caution": "Some of these results are doubtful; see the notes after them.", "values": {"gap_slope_with_pressure_meV_per_GPa": -4.1, "gap_slope_with_log_volume_eV": 0.41, "least_direct_gap_slope_with_log_volume_eV": -0.04, "log_moment_slope_with_log_volume": 0.03, "hydrostatic_bulk_modulus_GPa": 101}, "structure": {"cell": {"a": 5.811, "b": 13.151, "c": 5.798}, "sites": [["Ba", "4i", 0, 0.3558, 0], ["Ba", "4j", 0, 0.1421, 0.5], ["Co", "2a", 0, 0, 0], ["Nb", "2c", 0.5, 0, 0.5], ["O", "4i", 0, 0.1466, 0], ["O", "4j", 0, 0.346, 0.5], ["O", "8o", 0.2589, 0, 0.2577]], "relaxed_in": "r²SCAN+U (U = 2.3 eV on Co)", "starting_structure": "a calculated one, made by putting other elements into a structure from the Materials Project or the Crystallography Open Database and relaxing it with the learned potential PET-OMat"}, "ground_state": {"method": "r²SCAN+U", "program": "dft", "energy_above_hull_meV_per_atom": 0, "band_gap_eV": 1.77, "magnetic_order": "antiferromagnetic", "kind_of_order_is_decided_in_this_method": false}, "notes_on_the_results": {"notes": ["With 2% less and more volume (steps of 0.02 in ln V), and the shape and atoms relaxed, in the same magnetic order, the pressure changes by +2.14 and −1.89 GPa, which is a bulk modulus of 101 GPa. Each 1% of volume changes a by 0.37%, b by 0.26% and c by 0.37%.", "The r²SCAN+U gap changes by −9 meV when squeezed and by +7 meV when stretched, so dE/d ln V is 0.41 eV and dE/dP is −4.1 meV per GPa.", "The least direct gap changes by 0 meV when squeezed and by −1 meV when stretched, so its dE/d ln V is −0.04 eV and its dE/dP is 0.4 meV per GPa.", "The integral of the spin density's size, which is 0.29 μB per atom, changes by −0.07% when squeezed and by +0.07% when stretched, so d ln m/d ln V is 0.03.", "A slope of under 1 eV in the volume is within the method's error, so even its sign is unsure."]}, "run_times": {"this_property": ["r²SCAN+U relaxation in a fixed cell, 6 runs (28 atoms, 120 k-points, spin-polarised): from 45 s (2 steps) to 86 s (4 steps) on 16 vCPUs (AMD EPYC), summing to 6.5 min.", "r²SCAN+U single point with band energies, 3 runs (28 atoms, 120 k-points, bands at 25 k-points, spin-polarised): 33 to 38 s each on 16 vCPUs (AMD EPYC), summing to 1.8 min.", "Together these used 2.2 vCPU-hours."]}}